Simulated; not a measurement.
{"formula": "La2EuB2N4", "space_group": "Immm", "property": "magnetic ground state among collinear orders", "method": {"name": "r²SCAN", "program": "dft", "known_error": "On compounds whose moments are Eu's in our tests, it told rightly whether a magnet has a net moment or is an antiferromagnet in 40 of 65, gave a net moment to 25 of the 51 antiferromagnets, and gave moments to all 6 that have no magnetic order. Its competing phases and elements may have used any of our builds. Put on one zero, their energies agreed within 0.13 meV per atom in nine of ten, but about one magnetic run in fifty ended in another state."}, "notes": ["The moments are spins alone, and a site's is that within a sphere whose radius is about 0.4 of its atom's shortest bond.", "The polarisation is averaged over about 0.1 eV.", "Eu's filled 4f levels lie too high, and can add states of one spin at the Fermi level, so the polarisation may be far too large.", "r²SCAN puts Eu's filled 4f levels too high, which narrows the gap of a compound of divalent Eu or closes it, and its volume can be 5% too small.", "r²SCAN can choose the wrong magnetic order in a metal."], "caution": "Some of these results are doubtful; see the notes after them.", "values": {"magnetic_order": "ferromagnetic", "kind_of_order_is_decided_in_this_method": false, "net_moment_μB_per_formula_unit": 6.59, "magnetisation_T": 0.61, "site_moments_μB": {"Eu": 6.51}, "spin_polarisation_at_fermi_level_percent": 75, "list_of_orders": [{"order": "parallel spins", "energy_meV_per_magnetic_atom": 0}, {"order": "spins opposed in none of the Eu–Eu pairs at 3.61 Å, none at 6.41 Å and all at 6.60 Å", "energy_meV_per_magnetic_atom": 0.7}, {"order": "spins opposed in none of the Eu–Eu pairs at 3.61 Å, all at 6.41 Å and half at 6.60 Å", "energy_meV_per_magnetic_atom": 2.5}, {"order": "spins opposed in half of the Eu–Eu pairs at 3.61 Å, all at 6.41 Å and half at 6.60 Å", "energy_meV_per_magnetic_atom": 5.3}, {"order": "spins opposed in all of the Eu–Eu pairs at 3.61 Å, none at 6.41 Å and half at 6.60 Å", "energy_meV_per_magnetic_atom": 11.2}]}, "structure": {"cell": {"a": 3.612, "b": 6.404, "c": 10.958}, "sites": [["La", "4i", 0, 0, 0.2986], ["Eu", "2b", 0, 0.5, 0.5], ["B", "4g", 0, 0.3525, 0], ["N", "8l", 0, 0.2464, 0.1176]], "relaxed_in": "r²SCAN", "starting_structure": "a calculated one, made by putting other elements into a structure from the Materials Project or the Crystallography Open Database and relaxing it with the learned potential PET-OMat"}, "ground_state": {"method": "r²SCAN", "program": "dft", "energy_above_hull_meV_per_atom": 19}, "notes_on_the_results": {"notes": ["By their coarse meshes of k-points, the list's energies can be several meV off.", "The magnetic order is undecided, since the lowest states are too close to rank with confidence. One of them has opposed spins and no net moment, and the values are for another.", "This is the lowest state found from eight collinear starts. The list's distances and energies, per Eu, are from rougher runs with fewer k-points, on the structure relaxed from parallel spins. With the two compared states relaxed and with the full k-points, the best other state lies 1.7 meV per Eu higher. The list leaves out further states, from +7.4 up."]}}